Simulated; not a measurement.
{"formula": "Ba3MnTi2O8", "space_group": "P-3m1", "property": "orbital make-up of the electronic states", "method": {"name": "r²SCAN+U (U = 1.7 eV on Mn and 1.4 eV on Ti), with Löwdin's projections of the states", "program": "our DFT code", "known_error": "In our tests on eleven compounds of Cr to Ni, VASP's U, which acts on other orbitals than our DFT code's, gave the d states 1 to 9 points more of the valence edge, in one made the lowest empty state another band's, and moved the d states' centre up by up to 0.4 eV and the anion's p down by up to 0.6 in the five where those were compared, while another choice of orbitals often changes a share by 10 to 60% of itself."}, "notes": ["Our DFT code projects the states on free atoms' orbitals, made orthogonal by Löwdin's method, and our own script averages over energy, so counts and shares are approximate.", "A shell's centre is the mean energy of the middle 80% of its filled states, over all its element's atoms, and its marks are the means around their 10% and 90% points. Its count includes its share of the bonds, so a formally empty shell has one too.", "What a shell has below the lowest energy that is counted, as in the 2s bands of N, O and F, is left out, so its count can be short.", "Energies are from the valence-band top, and states are counted down to −12 eV, or −17 for Ba 5p. A shell may have gaps between its marks, so its centre is a mean and needn't be a level. Weight in a distant band can pull a mark far out, and the centre too.", "The U lowers the filled states of the shell that it acts on and raises the empty ones, so these figures depend on its size.", "The shares of the highest filled and the lowest empty state are means over any states that are degenerate with them. Those within 0.3 eV can differ, since a flatter band nearby can outweigh that state.", "The rest of the states lies in shells that aren't named, such as most elements' outer s, or in no orbital, as between the atoms. At the lowest empty state it is so large that the named shells are a poor description. Most metals' empty p shells aren't projected on, so their neighbours' counts and shares take in part of that weight.", "The empty d shell of Ba is projected on for the shares, and not for the counts.", "The d shell of Ba is wide enough to take in part of the neighbours' states, so its weight in the filled states can be too high.", "These states are calculated without spin–orbit coupling, which would split Ba 5p.", "The remaining notes are on the crystal's structure and ground state.", "In our tests on oxides of divalent Mn or Ni, the gap in r²SCAN with a U was mostly too narrow, by up to 1.8 eV.", "r²SCAN+U can choose the wrong magnetic order, or give one to a crystal that really has none."], "caution": "The crystal's structure or ground state is in some doubt; see the notes after the results.", "structure": {"cell": {"a": 5.853, "c": 7.489}, "sites": [["Ba", "1a", 0, 0, 0], ["Ba", "2d", "1/3", "2/3", 0.3501], ["Mn", "1b", 0, 0, 0.5], ["Ti", "2d", "1/3", "2/3", 0.784], ["O", "2d", "1/3", "2/3", 0.0214], ["O", "6i", 0.1683, 0.8317, 0.6849]], "relaxed_in": "r²SCAN+U (U = 1.7 eV on Mn and 1.4 eV on Ti)", "starting_structure": "a calculated one from the Alexandria database"}, "values": {"filled_shells": {"Ba 5p": {"electrons_per_atom": 5.9, "centre_eV": -11.61, "lower_mark_eV": -12.0, "upper_mark_eV": -10.9}, "Mn 3d": {"electrons_per_atom": 5.2, "centre_eV": -2.13, "lower_mark_eV": -4.3, "upper_mark_eV": 0.0}, "Ti 3d": {"electrons_per_atom": 2.1, "centre_eV": -3.22, "lower_mark_eV": -4.2, "upper_mark_eV": -2.0}, "O 2p": {"electrons_per_atom": 5.1, "centre_eV": -2.65, "lower_mark_eV": -4.0, "upper_mark_eV": -1.5}}, "shares_within_0.3_eV_of_the_valence_band_top_percent": {"Mn 3d": 55, "O 2p": 32, "Ti 3d": 7, "the rest": 6}, "shares_within_0.3_eV_of_the_conduction_band_bottom_percent": {"Ti 3d": 54, "Mn 3d": 18, "Ba 5d": 13, "O 2p": 7, "the rest": 8}, "shares_of_the_highest_filled_state_percent": {"Mn 3d": 55, "O 2p": 33, "Ti 3d": 8, "the rest": 4}, "shares_of_the_lowest_empty_state_percent": {"Ba 5d": 24, "Ti 3d": 19, "Mn 3d": 10, "O 2p": 5, "the rest": 43}, "other_spins_edge_below_the_valence_band_top_eV": 1.32, "other_spins_edge_above_the_conduction_band_bottom_eV": 0.09, "top_and_bottom_have_opposite_spins": true}, "ground_state": {"method": "r²SCAN+U", "program": "our DFT code", "energy_above_hull_meV_per_atom": 25, "magnetic_order": "ferromagnetic", "kind_of_order_is_decided_in_this_method": false}, "notes_on_the_results": {"notes": ["The highest energy at which Ba 5p holds most of the states is −11.26 eV, and the next band begins 6.50 eV above that.", "The remaining notes are on the crystal's structure and ground state.", "The magnetic order is undecided, since the lowest states are too close to rank with confidence.", "The gap depends on the order: in r²SCAN+U and on the same k-points, another state, with opposed spins and no net moment, has a gap that is 0.05 eV wider."]}, "run_times": {"this_property": ["Our DFT code, r²SCAN+U single point with density of states, 2 runs (14 atoms, 100 k-points, 968-point k-mesh for the density of states, spin-polarised): 28 to 34 s each on 16 vCPUs (AMD EPYC).", "Of these, the runs added for the analysis of the shells (methods run: r²SCAN+U) used 7.5 vCPU-minutes.", "Of these, the runs added for the analysis of the band edges (methods run: r²SCAN+U) used 9.1 vCPU-minutes.", "A calculation may also rest on runs that weren't added for it."]}}